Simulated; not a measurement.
{"formula": "Ti4NbCo5", "space_group": "P4/mmm", "property": "orbital make-up of the electronic states", "method": {"name": "r²SCAN, with Löwdin's projections of the states", "program": "our DFT code", "known_error": "In our tests on 61 crystals, our DFT code and VASP agreed within 0.05 eV on a centre and 1 point on a share nine times in ten, but another choice of orbitals often changes a share by 10 to 60% of itself, and typically moves a centre by 0.1 eV, or by 0.3 for an early metal's d and 0.7 for a metal's p."}, "notes": ["Our DFT code projects the states on free atoms' orbitals, made orthogonal by Löwdin's method, and our own script averages over energy, so counts and shares are approximate.", "A shell's centre is the mean energy of the middle 80% of its filled states, over all its element's atoms, and its marks are the means around their 10% and 90% points. Its count includes its share of the bonds, so a formally empty shell has one too.", "Energies are from the Fermi level, and states are counted down to −12 eV, or −17 for Ti 3d and Nb 4d. A shell may have gaps between its marks, so its centre is a mean and needn't be a level. Weight in a distant band can pull a mark far out, and the centre too.", "Densities of states are of both spins, and are converged to about 5%, except beside narrow peaks and in dips. Those at the Fermi level are averaged over about 0.1 eV, so beside a steep edge they take in its tail.", "The rest of the states lies in shells that aren't named, such as most elements' outer s, or in no orbital, as between the atoms. Most metals' empty p shells aren't projected on, so their neighbours' counts and shares take in part of that weight.", "The remaining notes are on the crystal's structure and ground state.", "r²SCAN puts the magnetic metals Cr, Fe and Co too low in energy beside many of their compounds, so one that has been made can seem unstable, most of all where that element is among its competing phases.", "r²SCAN can give a metal moments that are too large, or that the real one lacks, and can choose the wrong order."], "values": {"filled_shells": {"Ti 3d": {"electrons_per_atom": 2.9, "centre_eV": -2.33, "lower_mark_eV": -4.2, "upper_mark_eV": -0.6}, "Nb 4d": {"electrons_per_atom": 4.4, "centre_eV": -2.49, "lower_mark_eV": -4.6, "upper_mark_eV": -0.5}, "Co 3d": {"electrons_per_atom": 7.7, "centre_eV": -2.65, "lower_mark_eV": -4.1, "upper_mark_eV": -1.4}}, "states_at_the_fermi_level_per_eV_per_atom": 0.6, "mean_states_per_eV_per_atom_in_ranges_from_the_fermi_level": {"−1.5 to 0 eV": 0.75, "−0.3 to 0 eV": 0.56, "0 to 0.3 eV": 0.57, "0 to 1.5 eV": 1.26}, "shares_at_the_fermi_level_percent": {"Ti 3d": 51, "Co 3d": 19, "Nb 4d": 14, "the rest": 16}, "states_at_the_fermi_level_per_eV_per_atom_of_its_element": {"Ti 3d": 0.76, "Nb 4d": 0.83, "Co 3d": 0.22}}, "structure": {"cell": {"a": 3.005, "c": 15.066}, "sites": [["Ti", "2g", 0, 0, 0.203], ["Ti", "2g", 0, 0, 0.401], ["Nb", "1a", 0, 0, 0], ["Co", "1d", 0.5, 0.5, 0.5], ["Co", "2h", 0.5, 0.5, 0.1074], ["Co", "2h", 0.5, 0.5, 0.3026]], "relaxed_in": "r²SCAN", "starting_structure": "a calculated one from the Alexandria database"}, "ground_state": {"method": "r²SCAN", "program": "our DFT code", "energy_above_hull_meV_per_atom": 3, "magnetic_order": "ferromagnetic"}, "notes_on_the_results": {"notes": ["Within 1.5 eV of the Fermi level the density of states, per eV and atom and averaged over about 0.1 eV, is highest (2.53) at +1.25 eV. Within 1.5 eV of the Fermi level it is lowest (0.49) at −0.45 eV."]}, "run_times": {"this_property": ["Our DFT code, r²SCAN single point with density of states (10 atoms, 432 k-points, 2,420-point k-mesh for the density of states, spin-polarised): 47 s on 16 vCPUs (AMD EPYC)."]}}